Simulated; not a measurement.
{"formula": "Sr4Ir6O19", "space_group": "I23", "property": "a calculation that gave no result", "of": {"calculation": "the electrons' response", "settings": {"functional": "hse06"}}, "method": {"name": "the electrons' response in HSE06, for the crystal as relaxed in r²SCAN", "program": "dft"}, "notes": ["The remaining notes are on the crystal's structure and ground state.", "Without a U, r²SCAN can turn an insulating oxide or halide with moments into a metal.", "The magnetic orders were compared without spin–orbit coupling, which is strong on Ir, and can change which is lowest.", "r²SCAN can give a metal moments that are too large, or that the real one lacks, and can choose the wrong order."], "caution": "The crystal's structure or ground state is in some doubt; see the notes after the results.", "structure": {"cell": {"a": 9.273}, "sites": [["Sr", "8c", 0.1488, 0.1488, 0.1488], ["Ir", "12e", 0.1613, 0.5, 0], ["O", "2a", 0, 0, 0], ["O", "12d", 0.3595, 0, 0], ["O", "24f", -0.0039, 0.2918, 0.3397]], "relaxed_in": "r²SCAN", "starting_structure": "a calculated one from the Alexandria database"}, "ground_state": {"method": "r²SCAN", "program": "dft", "energy_above_hull_meV_per_atom": 0, "magnetic_order": "antiferromagnetic"}, "notes_on_the_results": {"notes": ["The electrons, or their response, did not reach self-consistency.", "The remaining notes are on the crystal's structure and ground state.", "By the formula's charges, its Ir has four 5d electrons, and in an octahedron spin–orbit coupling usually leaves such an ion with no moment (J = 0). So the real crystal may well have no moments on Ir, and no order of them. In our tests K₂OsBr₆ and Ba₂YIrO₆ kept their moments even with the coupling, though both are really non-magnetic (Warzanowski et al., doi:10.1103/PhysRevB.108.125120, 2023; and Hammerath et al., arXiv:1707.06027, 2017)."]}, "run_times": {"this_calculation": ["HSE06 single point (58 atoms, 3×3×3 k-mesh, spin-polarised): 3.8 min on 16 vCPUs (AMD EPYC).", "HSE06 DFPT permittivity and Born charges with their ground state, stopped by an error, 2 runs (58 atoms, 3×3×3 k-mesh, spin-polarised): 4.5 to 5.0 h each on 32 vCPUs (AMD EPYC).", "Together these used 302 vCPU-hours."]}}